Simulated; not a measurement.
{"material": "amorphous TiO₂", "defect": "Zr in place of Ti", "method": "These results are calculated by density functional theory, in the hybrid HSE06 unless a key names another functional. The film is modelled by 6 periodic cells, with no surface, which were chosen from 8 for a low energy and a wide gap. First the learned potential PET-MAD-S 1.6 quenched them from the melt at about 50 K/ps, with springs to keep hot anions from pairing. r²SCAN then aged each by keeping whichever of over 100 local disturbances lowered it, and r²SCAN+rVV10 relaxed it to zero stress. Plain r²SCAN then relaxed its atoms once more. Each site is a random Ti atom of a cell. The film only relaxes about the defect, and isn't melted or annealed with it, so an impurity that was there during growth may be bonded otherwise. Our plane-wave PAW DFT code relaxed each charge at fixed volume and spin, first in r²SCAN (500 eV) from distorted starts and from the neighbouring charges' structures, and then in HSE06 (450 eV) from the best of those, at Γ. Spin–orbit coupling and zero-point motion are left out. Charged cells have Kumagai and Oba's correction, and vertical levels that of Gake et al., both in our own code, with the film's dielectric constants from perturbation theory in r²SCAN, at Γ in one to three of its cells.", "known_error": "In our tests, mostly on vacancies, H and main-group guests in oxides and nitrides, a site's thermodynamic level in HSE06 moved by 0.05 eV in VASP at the same structures (root mean square), by 0.2 in a cell four times as large, and by 0.2 with 60% more starts, which moved a mean of six sites by 0.1. Most hardly moved, and a few by 1 eV or more. Those starts moved HSE06's vertical levels by 0.4 eV, and formation energies in both HSE06 and r²SCAN by 0.2, apart from two sites in Si₃N₄. Where we compared them, HSE06's gaps of such cells lay from about 1.5 eV under measured ones (SiO₂ and AlN) to about 1 over (Nb₂O₅), so whether a level near an edge is in a real film's gap isn't settled.", "check_against_measurements": "In HSE06, eleven vertical levels in amorphous oxides were 0.9 eV from measured absorption, photoemission and detrapping energies (root mean square), which misses our bar of 0.6, though an absorption also has the attraction that these leave out. The error in a change was 1.2 eV, against 2.1 for predicting none. HSE06's thermodynamic levels in two silicate glasses failed against redox potentials in melts: under 80% of pairs were in order, and changes were worse than predicting none. A melt compensates each charge and these cells don't, and the errors follow the defect's charge, by about 1 eV for each unit.", "definitions": "A level is the Fermi level at which two relaxed charges are equal in energy, whatever barrier lies between them. A vertical level keeps the atoms of its first charge, and has no attraction between electron and hole. Each method's edges are its own highest filled and lowest empty levels of the same cell with nothing added. They can be tail states, and they and the film's own traps can lie on the miscoordinated atoms that a fast quench leaves. U is the level at which a charge gains an electron less that at which it loses one. It is given only at sites where every carrier is on or beside the defect, and the spin on the Zr changes in both steps with no bond between anions made or broken, so its mean needn't be the difference of the mean levels. A carrier counts as spread if under about half of it lies in a sphere of 15 atoms' volume. So small a cell can't hold a shallow, hydrogen-like state. A state with no unpaired electron is spin-restricted. Each method has its own state of each charge, which is the lowest that it found, except that one with a spread carrier has to be 0.7 eV lower to count, and one with a carrier trapped elsewhere 0.5 eV. Charges that weren't tried can be lower, as the film itself can trap further carriers. A bond is any contact within 0.45 Å of the covalent radii's sum that no third atom bridges at over 80°. Formation energies have the Fermi level at the method's own valence edge, and exchange atoms with ω-Zr and ω-Ti. They leave out what the glass itself gained, where undoing the defect shows a gain. If the Zr held all the change, its formal valence would be the charge plus 4. An atom's spin or share is that in its Voronoi cell.", "charges_tried": ["+1", "0", "−1"], "site": "3 of 6", "place_angstrom": [8.49, 1.1, 5.98], "bonds_of_the_Ti_that_was_there_in_r2scan": "O at 1.79, O at 1.89, O at 1.93, O at 2.00, O at 2.09, O at 2.23 Å", "the_host_cells_atoms_by_number_of_bonds_in_r2scan": {"O": {"2": 15, "3": 51, "4": 6}, "Ti": {"5": 11, "6": 23, "7": 2}}, "structure_before_relaxing_made_from_the_r2scan_host": {"lattice_angstrom": [[10.487, 0.106, 0.014], [0.114, 10.981, 0.241], [0.017, 0.239, 10.713]], "positions_angstrom": {"O1": [6.76, 10.45, 10.22], "O2": [5.53, 4.83, 2.28], "O3": [4.77, 5.55, 10.15], "O4": [4.25, 8.07, 8.54], "O5": [6.57, 1.28, 1.33], "O6": [2.35, 3.66, 6.35], "O7": [2.44, 10.53, 4.53], "O8": [7.01, 5.62, 9.1], "O9": [0.89, 9.74, 0.11], "O10": [2.96, 9.18, 2.09], "O11": [5.14, 6.14, 7.32], "O12": [2.54, 11.28, 7.85], "O13": [1.26, 11.02, 2.43], "O14": [10.51, 5.24, 1.99], "O15": [5.25, 8.4, 5.93], "O16": [8.03, 5.24, 6.68], "O17": [10.33, 3.77, 10.89], "O18": [1.51, 1.32, -0.18], "O19": [10.34, 4.93, 7.31], "O20": [3.52, 6.74, 1.22], "O21": [10.3, 7.32, 6.8], "O22": [0.78, 2.41, 7.95], "O23": [7.03, 9.34, 4.1], "O24": [3.74, 6.77, 4.85], "O25": [6.07, 3.58, 7.82], "O26": [4.7, 3.18, 0.64], "O27": [0.74, 2.7, 3.22], "O28": [9.84, 6.08, 9.46], "O29": [2.83, 9.12, 6.83], "O30": [0.33, 7.08, 0.6], "O31": [8.21, 10.33, 1.95], "O32": [8.21, 3.77, 2.57], "O33": [4.35, 1.87, 6.59], "O34": [9.52, 1.55, 1.7], "O35": [2.28, 6.34, 6.64], "O36": [9.49, 0.78, 10.05], "O37": [1.32, 7.17, 3.48], "O38": [3.7, 0.89, 0.93], "O39": [1.83, 5.41, 9.43], "O40": [3.73, 10.24, 10.18], "O41": [3.15, 4.97, 3.31], "O42": [10.23, 10.97, 6.58], "O43": [1.46, 1.49, 5.5], "O44": [0.58, 9.13, 5.17], "O45": [6.75, 1.93, 5.93], "O46": [3.51, 2.12, 3.72], "O47": [2.32, 4.02, 0.86], "O48": [6.95, 8.31, 8.52], "O49": [8.75, 9.08, 10.48], "O50": [0.47, 4.95, 4.96], "O51": [6.54, 6.06, 4.81], "O52": [5.69, 9.83, 1.75], "O53": [7.14, 3.56, 0.11], "O54": [5.52, 7.39, 3.0], "O55": [8.14, 7.61, 2.1], "O56": [1.34, 7.93, 8.83], "O57": [5.59, 1.83, 9.49], "O58": [9.43, 2.62, 5.8], "O59": [5.1, 4.12, 5.14], "O60": [5.49, 11.17, 4.68], "O61": [5.88, 7.73, 0.26], "O62": [5.42, 10.62, 7.65], "O63": [3.34, 3.02, 9.01], "O64": [6.24, 2.22, 3.41], "O65": [7.73, 0.83, 7.91], "O66": [9.6, 9.26, 8.29], "O67": [8.37, 7.79, 5.57], "O68": [8.86, 3.25, 8.81], "O69": [8.22, 0.63, 4.18], "O70": [10.38, 9.05, 2.5], "O71": [9.11, 6.4, 3.88], "O72": [7.87, 10.01, 6.6], "Ti73": [10.1, 7.09, 2.41], "Ti74": [6.88, 0.27, 3.06], "Ti75": [0.61, 5.41, 10.81], "Ti76": [2.98, 2.71, 10.76], "Ti77": [5.48, 0.38, 0.22], "Ti78": [4.95, 5.67, 3.89], "Ti79": [7.42, 7.51, 3.91], "Ti80": [9.43, 6.11, 5.74], "Ti81": [3.8, 7.49, 6.71], "Ti82": [4.58, 8.16, 1.65], "Ti83": [1.9, 1.37, 3.67], "Ti84": [1.07, 6.27, 8.04], "Ti85": [3.83, 9.94, 8.34], "Ti86": [7.85, 9.9, 8.75], "Ti87": [0.51, 3.39, 6.18], "Ti88": [2.47, 10.56, 0.81], "Ti89": [1.44, 9.22, 3.44], "Ti90": [6.04, 1.59, 7.64], "Ti91": [1.59, 10.61, 6.23], "Ti92": [5.01, 2.14, 4.78], "Ti93": [0.11, 8.61, 9.93], "Ti94": [6.15, 4.94, 6.49], "Ti95": [5.8, 7.1, 9.22], "Ti96": [2.7, 2.28, 7.46], "Ti97": [3.92, 4.97, 1.14], "Ti98": [9.79, -0.08, 1.13], "Ti99": [6.17, 9.84, 5.77], "Ti100": [9.58, 9.05, 6.4], "Ti101": [9.91, 3.35, 2.09], "Ti102": [5.78, 3.96, 9.72], "Ti103": [6.61, 3.27, 1.87], "Ti104": [2.11, 5.84, 4.5], "Ti105": [8.69, 4.97, 8.52], "Ti106": [7.34, 8.94, 0.95], "Ti107": [10.29, 2.3, 9.58], "Zr108": [8.49, 1.1, 5.98]}}, "gap_in_hse06_ev": 4.27, "gap_in_r2scan_ev": 3.01, "levels": [{"charges": "+1/0", "above_valence_edge_in_hse06_ev": 0.75, "below_conduction_edge_in_hse06_ev": 3.52, "above_valence_edge_in_r2scan_ev": 0.11, "notes_on_hse06": ["Here the spin changes on the atoms beside the Zr, and hardly on the Zr itself."]}, {"charges": "0/−1", "above_valence_edge_in_hse06_ev": 3.7, "below_conduction_edge_in_hse06_ev": 0.57, "above_valence_edge_in_r2scan_ev": 2.94, "notes_on_hse06": ["Here a carrier lies mainly on the film's atoms beyond the defect's first neighbours at charge −1, in a trap that the film has anyway or that the defect made."]}], "vertical_levels": [{"from_charge": "+1", "to_charge": "0", "above_valence_edge_in_hse06_ev": 2.31, "below_conduction_edge_in_hse06_ev": 1.95}], "states_in_hse06": [{"charge": "+1", "unpaired_electrons": 1, "carriers": "on or beside the defect", "lowest_of_the_charges_tried_at_fermi_levels": "below 0.75 eV", "formation_energy_in_r2scan_ev": -1.01, "correction_included_in_hse06_ev": 0.13, "bonds_of_the_added_Zr": "O at 1.95, O at 2.04, O at 2.06, O at 2.09, O at 2.17, O at 2.27 Å", "atoms_with_most_spin": [{"atom": "O69", "spin": 0.87, "from_the_added_atom_angstrom": 2.2, "bonds": "Ti at 1.98, Zr at 2.17 Å"}], "other_minima": [{"uncorrected_energy_over_this_in_hse06_ev": -0.24, "unpaired_electrons": 1, "carriers": "some trapped elsewhere in the film"}, {"uncorrected_energy_over_this_in_hse06_ev": 0.35, "unpaired_electrons": 1}], "unpaired_electrons_tried_in_either_method": [1], "starts": {"HSE06": 4, "r²SCAN": 9}, "largest_force_ev_per_angstrom": 0.032, "relaxed_positions_of_atoms_that_moved_over_0.15_angstrom": {"O5": [6.42, 1.24, 1.28], "O42": [10.33, 10.89, 6.66], "O58": [9.5, 2.78, 5.61], "O69": [8.15, 0.5, 4.13], "Ti74": [6.62, 0.18, 2.91], "Zr108": [8.59, 1.14, 6.16]}}, {"charge": "0", "unpaired_electrons": 0, "lowest_of_the_charges_tried_at_fermi_levels": "above 0.75 eV and below 3.70 eV", "formation_energy_in_r2scan_ev": -0.9, "bonds_of_the_added_Zr": "O at 1.95, O at 2.02, O at 2.04, O at 2.09, O at 2.16, O at 2.31 Å", "unpaired_electrons_tried_in_either_method": [0], "starts": {"HSE06": 2, "r²SCAN": 7}, "largest_force_ev_per_angstrom": 0.019, "relaxed_positions_of_atoms_that_moved_over_0.15_angstrom": {"O58": [9.51, 2.83, 5.64]}}, {"charge": "−1", "unpaired_electrons": 1, "carriers": "some trapped elsewhere in the film", "lowest_of_the_charges_tried_at_fermi_levels": "above 3.70 eV", "formation_energy_in_r2scan_ev": 2.05, "correction_included_in_hse06_ev": -0.09, "bonds_of_the_added_Zr": "O at 1.96, O at 2.02, O at 2.04, O at 2.10, O at 2.16, O at 2.31 Å", "atoms_with_most_spin": [{"atom": "Ti94", "spin": 0.72, "from_the_added_atom_angstrom": 4.5, "bonds": "O at 1.85, O at 1.97, O at 1.97, O at 2.03, O at 2.04 Å"}], "other_minima": [{"uncorrected_energy_over_this_in_hse06_ev": 0.13, "unpaired_electrons": 1}], "unpaired_electrons_tried_in_either_method": [1], "starts": {"HSE06": 2, "r²SCAN": 8}, "largest_force_ev_per_angstrom": 0.031, "relaxed_positions_of_atoms_that_moved_over_0.15_angstrom": {"O24": [3.64, 6.58, 4.92], "O35": [2.4, 6.33, 6.97], "O39": [1.81, 5.55, 9.57], "O41": [3.18, 4.98, 3.11], "O58": [9.54, 2.83, 5.66], "Ti104": [2.09, 5.82, 4.24]}}]}